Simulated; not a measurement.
{"formula": "Ni6SiB2", "space_group": "Immm", "property": "orbital make-up of the electronic states", "method": {"name": "r²SCAN, with Löwdin's projections of the states", "program": "our DFT code", "known_error": "In our tests on 61 crystals, our DFT code and VASP agreed within 0.05 eV on a centre and 1 point on a share nine times in ten, but another choice of orbitals often changes a share by 10 to 60% of itself, and typically moves a centre by 0.1 eV, or by 0.3 for an early metal's d and 0.7 for a metal's p."}, "notes": ["Our DFT code projects the states on free atoms' orbitals, made orthogonal by Löwdin's method, and our own script averages over energy, so counts and shares are approximate.", "A shell's centre is the mean energy of the middle 80% of its filled states, over all its element's atoms, and its marks are the means around their 10% and 90% points. Its count includes its share of the bonds, so a formally empty shell has one too.", "Energies are from the Fermi level, and states are counted down to −12 eV, or −17 for Si 3p and B 2p. A shell may have gaps between its marks, so its centre is a mean and needn't be a level. Weight in a distant band can pull a mark far out, and the centre too.", "Densities of states are of both spins, and are converged to about 5%, except beside narrow peaks and in dips. Those at the Fermi level are averaged over about 0.1 eV, so beside a steep edge they take in its tail.", "The rest of the states lies in shells that aren't named, such as most elements' outer s, or in no orbital, as between the atoms. Most metals' empty p shells aren't projected on, so their neighbours' counts and shares take in part of that weight."], "structure": {"cell": {"a": 6.625, "b": 6.731, "c": 7.551}, "sites": [["Ni", "8l", 0, 0.1956, 0.2418], ["Ni", "8m", 0.3112, 0, 0.3289], ["Ni", "8n", 0.2941, 0.1888, 0], ["Si", "2a", 0, 0, 0], ["Si", "2c", 0.5, 0.5, 0], ["B", "4g", 0, 0.3434, 0], ["B", "4j", 0.5, 0, 0.1209]], "relaxed_in": "r²SCAN", "starting_structure": "a calculated one from the Alexandria database"}, "values": {"filled_shells": {"Ni 3d": {"electrons_per_atom": 8.8, "centre_eV": -2.41, "lower_mark_eV": -4.7, "upper_mark_eV": -0.8}, "Si 3p": {"electrons_per_atom": 3.1, "centre_eV": -5.28, "lower_mark_eV": -8.3, "upper_mark_eV": -2.2}, "B 2p": {"electrons_per_atom": 2.8, "centre_eV": -5.51, "lower_mark_eV": -9.3, "upper_mark_eV": -2.4}}, "states_at_the_fermi_level_per_eV_per_atom": 0.54, "mean_states_per_eV_per_atom_in_ranges_from_the_fermi_level": {"−1.5 to 0 eV": 1.2, "−0.3 to 0 eV": 0.52, "0 to 0.3 eV": 0.45, "0 to 1.5 eV": 0.38}, "shares_at_the_fermi_level_percent": {"Ni 3d": 73, "B 2p": 11, "Si 3p": 7, "the rest": 9}, "states_at_the_fermi_level_per_eV_per_atom_of_its_element": {"Ni 3d": 0.59, "Si 3p": 0.32, "B 2p": 0.28}}, "ground_state": {"method": "r²SCAN", "program": "our DFT code", "energy_above_hull_meV_per_atom": 25, "magnetic_order": "none"}, "notes_on_the_results": {"notes": ["Within 1.5 eV of the Fermi level the density of states, per eV and atom and averaged over about 0.1 eV, is highest (1.72) at −1.45 eV. Within 1.5 eV of the Fermi level it is lowest (0.25) at the upper end of that range."]}, "run_times": {"this_property": ["Our DFT code, r²SCAN single point with density of states (18 atoms, 8×8×8 k-mesh, 14×14×14 k-mesh for the density of states): 76 s on 16 vCPUs (AMD EPYC)."]}}